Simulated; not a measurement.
{"formula": "AlPSe4", "space_group": "C2/c", "property": "orbital make-up of the electronic states", "method": {"name": "r²SCAN+rVV10, with Löwdin's projections of the states", "program": "our DFT code", "known_error": "In our tests on 61 crystals, our DFT code and VASP agreed within 0.05 eV on a centre and 1 point on a share nine times in ten, but another choice of orbitals often changes a share by 10 to 60% of itself, and typically moves a centre by 0.1 eV, or by 0.3 for an early metal's d and 0.7 for a metal's p."}, "notes": ["Our DFT code projects the states on free atoms' orbitals, made orthogonal by Löwdin's method, and our own script averages over energy, so counts and shares are approximate.", "A shell's centre is the mean energy of the middle 80% of its filled states, over all its element's atoms, and its marks are the means around their 10% and 90% points. Its count includes its share of the bonds, so a formally empty shell has one too.", "Energies are from the valence-band top, and states are counted down to −17 eV. A shell may have gaps between its marks, so its centre is a mean and needn't be a level. Weight in a distant band can pull a mark far out, and the centre too.", "The shares of the highest filled and the lowest empty state are means over any states that are degenerate with them. Those within 0.3 eV can differ, since a flatter band nearby can outweigh that state.", "The rest of the states lies in shells that aren't named, such as most elements' outer s, or in no orbital, as between the atoms.", "These states are calculated without spin–orbit coupling, which would split Se 4p.", "The remaining notes are on the crystal's structure and ground state.", "The gap in r²SCAN+rVV10 is typically 20 to 30% too narrow, by our tests."], "caution": "The crystal's structure or ground state is in some doubt; see the notes after the results.", "values": {"filled_shells": {"Al 3p": {"electrons_per_atom": 1.6, "centre_eV": null, "lower_mark_eV": null, "upper_mark_eV": -1.5}, "P 3p": {"electrons_per_atom": 2.9, "centre_eV": null, "lower_mark_eV": null, "upper_mark_eV": -3.7}, "Se 4p": {"electrons_per_atom": 4.4, "centre_eV": -2.33, "lower_mark_eV": -5.6, "upper_mark_eV": -0.5}}, "shares_within_0.3_eV_of_the_valence_band_top_percent": {"Se 4p": 98, "the rest": 2}, "shares_within_0.3_eV_of_the_conduction_band_bottom_percent": {"Se 4p": 60, "Al 3p": 3, "P 3p": 1, "the rest": 35}, "shares_of_the_highest_filled_state_percent": {"Se 4p": 99, "the rest": 1}, "shares_of_the_lowest_empty_state_percent": {"Se 4p": 63, "the rest": 37}}, "structure": {"cell": {"a": 11.157, "b": 5.969, "c": 11.223, "beta": 115.99}, "sites": [["Al", "4e", 0, 0.0608, 0.25], ["P", "4e", 0, 0.5603, 0.25], ["Se", "8f", 0.046, 0.2113, 0.9211], ["Se", "8f", 0.1722, 0.3333, 0.2953]], "relaxed_in": "r²SCAN+rVV10", "starting_structure": "a calculated one from the Open Quantum Materials Database"}, "ground_state": {"method": "r²SCAN+rVV10", "program": "our DFT code", "energy_above_hull_meV_per_atom": 18, "magnetic_order": "none"}, "notes_on_the_results": {"notes": ["Part of Al 3p lies far down, among the s bands, which pull its lower mark down to −14.1 eV, and can pull its centre too, which comes out at −6.01 eV, so neither is given as a value.", "Part of P 3p lies far down, among the s bands, which pull its lower mark down to −13.1 eV, and can pull its centre too, which comes out at −6.44 eV, so neither is given as a value.", "The remaining notes are on the crystal's structure and ground state.", "The crystal's relaxation began in space group P-1 with 12 atoms in the primitive cell, and ended within 0.03 Å of the higher symmetry of space group C2/c.", "The crystal lies 18 meV per atom above another structure of this formula, one built by analogy with a form of AlPS₄, in space group P-42c."]}, "run_times": {"this_property": ["Our DFT code, r²SCAN+rVV10 single point with density of states (12 atoms, 75 k-points, 660-point k-mesh for the density of states): 74 s on 16 vCPUs (AMD EPYC)."]}}